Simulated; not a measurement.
{"subject": "Diffusion of one W adatom on bare GaAs(110)", "series": ["Adatoms on bare GaAs(110), in which the adatom changes", "W adatoms on bare faces of compounds and semiconductors, in which the substrate changes"], "substrate": "The cell has Ga₃₀As₃₀ and one adatom, in 11.98 × 11.30 Å at 90°, and is 24.0 Å high. The slab was cut from the bulk crystal, with 5 atomic layers and a bare, relaxed back. The lowest 2 are held. Its lattice constants are r²SCAN+rVV10's. The clean slab was relaxed in each semilocal method, also from one random shake, which found nothing lower by over 0.02 eV.", "method": {"r²SCAN+rVV10": "Plane-wave PAW in the DFT code, with a cutoff of 450 eV (the middle of a smooth one), 2 × 2 k-points shifted off Γ, Gaussian smearing of 0.01 eV extrapolated to zero, and a dipole correction. Spin is collinear, with a free moment. Each site and saddle is converged to 0.03 eV/Å on DFT's own forces, and each saddle's DFT curvature along its path is negative or nearly zero, unless a doubt says otherwise. Forces had an SCF tolerance of 1e-6 eV an atom, which is looser than the default. Each energy had the default, and the program's search for lower electronic states.", "rev-vdW-DF2": "Converged in the same way in the same cell, with a cutoff of 420 eV. Its points began at r²SCAN+rVV10's, and it had no search of its own for other sites or paths.", "PBEsol": "Converged in the same way in the same cell, with a cutoff of 420 eV. Its points began at r²SCAN+rVV10's, and it had no search of its own for other sites or paths.", "HSE06+D3(BJ)": "Single points on r²SCAN+rVV10's structures, at 420 eV, with the search for lower electronic states. D3 has its published weights, under which its coefficients can jump along a path, so the barriers are HSE06's without it. Only each route's highest saddle was repeated.", "search": "The learned potential PET-MAD-S v1.6.0 and then PET-OMat-S v1.0.0, corrected to this case's 45 r²SCAN+rVV10 points, proposed the structures. From 16 unlike places it found 0 sites and traced 0 paths between sites. Exchange with the surface's atoms isn't covered. Every energy here is DFT's, but which sites a saddle joins, and the stability of each point in other directions, rest on that corrected potential. Routes that stop at a minimum beneath the surface weren't sought.", "left_out": "The energies have no zero-point or thermal part, and no spin–orbit coupling. The cell is neutral, and the surface has no defects but those named."}, "known_errors": ["Against 87 measured barriers on flat faces, mostly of metals, r²SCAN+rVV10's median error is 26% (0.08 eV), more often too high than too low, which misses our mark of 20%. Between cases that share an adatom or a substrate and differ by over 0.1 eV, it has the right order in 169 of 186 pairs, with a mean error of 47% of the mean difference. The measurements have errors too, and those of different laboratories sometimes differ severalfold. Only 9 of them aren't on metals (Ge(001), Si(001), TiO2(110), graphene), and there the median error is 31% (0.09 eV), or 26% in PBEsol.", "Against 26 measured adsorption energies of metal atoms, nearly all on metals, r²SCAN+rVV10's median error is 26% (0.53 eV; always guessing the measured median gives 15%), and it binds too strongly in 21. That misses our mark of 10%.", "A harder search from other starts, begun on another potential, was made for 19 random cases of this sort (4 slower ones, on the less symmetric faces above all, had not ended, and may do worse). It changed 1 of 18 barriers by over 0.03 eV (+0.12 eV), and 3 more had a value in only one of the searches. Rearranged structures are only met by chance, and it met one over 0.1 eV below the usual search's lowest in 4 of those cases. In one its lowest site was 0.1 eV (3%) lower.", "Thicker or wider slabs of this sort weren't tried with an adatom."], "meanings": "An adsorption energy is from the clean slab and the free atom, and is negative where the atom binds. A barrier for hopping is the highest saddle on the lowest route that was found from the adatom's lowest site to a copy of it, less that site's energy. A structure counts as rearranged, and not as a site, if an atom of the slab has left its place, or if the adatom lies over 2 Å below where it would touch the slab from above (by covalent radii).", "doubts": ["Some of these results are doubtful; see the notes after them."], "energies_eV": {"adsorption energy in the rearranged structure": {"r²SCAN+rVV10": -4.787, "rev-vdW-DF2": -5.559, "PBEsol": -5.955, "HSE06+D3(BJ)": -4.876}}, "not_found": ["r²SCAN+rVV10 has no barrier for hopping in the easiest direction, as the starts that were followed sank or reacted on the learned potential. That is no proof that DFT has no site on the surface."], "agreement_between_methods": ["They agree on the sign of each energy that more than one of them gives."], "sites_and_saddles_in_r²SCAN+rVV10": {"rearranged structure": {"place": "beneath the surface", "nearest_neighbours_A": "1 As at 2.25, 1 Ga at 2.41, 1 Ga at 2.43, 1 Ga at 2.59, 1 As at 2.67", "height_over_the_clean_slab's_outermost_atom_A": -1.01, "most_displaced_atom_of_the_slab": "As, by 1.83 Å, with its neighbours 1 W at 2.25 Å", "adatom's_Bader_charge_e": 0.5, "adatom's_Hirshfeld_moment_muB": 0.0, "highest_filled_and_lowest_empty_level_at_the_sampled_k_points_from_the_vacuum_eV": {"r²SCAN+rVV10": [-5.17, -3.77], "HSE06+D3(BJ)": [-5.33, -3.56]}, "atoms_around_the_adatom_A": "W 0.00 0.00 0.00; As 0.07 0.07 2.24; Ga -2.20 0.81 0.53; Ga 2.30 0.66 0.40; Ga 0.09 2.40 -0.98; As -1.76 -1.59 -1.22; As 1.99 -1.56 -1.20; Ga 0.11 -3.17 -1.27; As 0.11 1.26 -3.23; Ga -1.87 -0.19 -3.22; Ga 2.09 -0.19 -3.22"}}, "clean_surface": {"band_edges_on_a_Γ_centred_2x2_mesh_from_the_vacuum_eV": {"r²SCAN+rVV10": [-5.17, -4.16], "HSE06+D3(BJ)": [-5.33, -4.0]}, "the_same_at_the_k_points_of_the_adatom's_runs,_which_can_miss_the_edges": {"r²SCAN+rVV10": [-5.54, -3.85], "HSE06+D3(BJ)": [-5.7, -3.67]}}, "free_atom": {"moment_muB": {"r²SCAN+rVV10": 6.0, "rev-vdW-DF2": 6.0, "PBEsol": 6.0, "HSE06+D3(BJ)": 6.0}, "note": "Each is that method's lowest state, while the real atom has 4 unpaired electrons (by ASE's table)."}, "notes_on_the_results": {"doubts": ["For the rearranged structure, the program warned in HSE06+D3(BJ) that D3's coefficients switch near this geometry, which affects the adsorption energy."]}, "run_times": ["r²SCAN+rVV10 relaxation of a clean slab (60 atoms): 88 s on 16 vCPUs (AMD EPYC).", "search for sites and paths on the learned potential PET-MAD-S v1.6.0 (61 atoms): 198 s on 8 vCPUs (Intel Xeon).", "r²SCAN+rVV10 single points that steer the search in the DFT code, 9 runs (61 atoms): 164 to 875 s each on 16 vCPUs (AMD EPYC 9755, Intel Xeon).", "search for sites and paths on the learned potential PET-OMat-S v1.0.0, corrected to the DFT points so far, 3 runs (61 atoms): 85 to 1,507 s each on 8 vCPUs (AMD EPYC).", "r²SCAN+rVV10 points that settle a minimum, and its search for lower states, in the DFT code, 3 runs (61 atoms): 325 to 632 s each on 16 vCPUs (AMD EPYC, Intel Xeon).", "r²SCAN+rVV10 points that settle a saddle, and its search for lower states, in the DFT code, 2 runs (61 atoms): 879 to 5,627 s each on 16 vCPUs (Intel Xeon).", "r²SCAN+rVV10 single point of a clean slab, with the search for lower states, in the DFT code (60 atoms): 107 s on 16 vCPUs (AMD EPYC).", "r²SCAN+rVV10 states of a free atom in the DFT code (1 atoms): 31 s on 8 vCPUs (AMD EPYC).", "r²SCAN+rVV10 single point of a clean slab, for its band edges, in the DFT code (60 atoms): 7 s on one H200.", "rev-vdW-DF2 relaxation of a clean slab, 2 runs (60 atoms): 38 to 86 s each on 16 vCPUs (AMD EPYC, Intel Xeon).", "rev-vdW-DF2 single point of a clean slab, with the search for lower states, in the DFT code (60 atoms): 60 s on 16 vCPUs (AMD EPYC).", "rev-vdW-DF2 states of a free atom in the DFT code (1 atoms): 30 s on 8 vCPUs (AMD EPYC).", "rev-vdW-DF2 points that settle a minimum, and its search for lower states, in the DFT code (61 atoms): 371 s on 16 vCPUs (Intel Xeon).", "PBEsol relaxation of a clean slab, 2 runs (60 atoms): 19 to 67 s each on 16 vCPUs (AMD EPYC, Intel Xeon).", "PBEsol single point of a clean slab, with the search for lower states, in the DFT code (60 atoms): 86 s on 16 vCPUs (Intel Xeon).", "PBEsol states of a free atom in the DFT code (1 atoms): 13 s on 8 vCPUs (AMD EPYC).", "PBEsol points that settle a minimum, and its search for lower states, in the DFT code (61 atoms): 119 s on 16 vCPUs (AMD EPYC).", "HSE06+D3(BJ) single point of a clean slab, with the search for lower states, in the DFT code (60 atoms): 33 s on one H200.", "HSE06+D3(BJ) states of a free atom in the DFT code (1 atoms): 27 s on 8 vCPUs (AMD EPYC).", "HSE06+D3(BJ) single point of a clean slab, for its band edges, in the DFT code (60 atoms): 12 s on one H200.", "HSE06+D3(BJ) single points, with the search for lower states, in the DFT code (61 atoms): 30 s on one H100."]}